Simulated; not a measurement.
{"formula": "Ag2MgInTe4", "space_group": "I-4", "property": "relaxed structure and formation energy", "method": {"name": "r²SCAN+rVV10", "program": "dft"}, "notes": ["A learned potential took the relaxation's first steps, and DFT finished it. No distortion of lower symmetry was looked for, except any that an order of spins or orbitals brings, so the crystal may be unstable against one.", "The values with spin–orbit coupling rest on a further run, with no atom moved. All the others leave it out.", "The hull is built from a list of measured and predicted phases of these elements, in the same method. Most of those were relaxed by a learned potential and then loosely by DFT, which in a few left the potential's cell as it was.", "In our tests the cohesive energies of 22 transition metals missed by 0.4 eV per atom on average, and a compound carries its elements' errors in proportion.", "The states at the Fermi level are averaged over about 0.1 eV.", "A label such as Ag1 counts that element's sites, in the structure's order.", "The formation energy is relative to fcc Ag, hcp Mg, fcc In and trigonal Te.", "Our list of phases has no other structure of this formula, so none was compared."], "values": {"formation_energy_eV_per_atom": -0.364, "energy_above_hull_meV_per_atom": 77, "cohesive_energy_eV_per_atom": 2.97, "band_gap_eV": 0.0, "states_at_fermi_level_per_eV_per_atom": 0.59, "unenhanced_sommerfeld_coefficient_mJ_per_K2_per_mol_of_atoms": 1.39, "density_g_per_cm3": 5.5, "volume_Å3_per_atom": 32.68, "magnetic_order": "none", "formation_energy_with_spin_orbit_eV_per_atom": -0.365, "band_gap_with_spin_orbit_eV": 0.0, "states_at_fermi_level_with_spin_orbit_per_eV_per_atom": 0.54, "dimensions_of_bonding": 3, "is_polar": false, "nearest_neighbours_Å": {"Ag–Te": 2.75, "Mg–Te": 2.78, "In–Te": 2.8}, "neighbours": {"Ag1": "4 Te at 2.75 Å [AgTe₄ tetrahedron]", "Ag2": "4 Te at 2.75 Å [AgTe₄ tetrahedron]", "Mg": "4 Te at 2.78 Å [MgTe₄ tetrahedron]", "In": "4 Te at 2.80 Å [InTe₄ tetrahedron]", "Te": "2 Ag at 2.75 Å, 1 Mg at 2.78 Å and 1 In at 2.80 Å"}, "lowest_mixture_of_other_formulas": [{"formula": "AgInTe2", "space_group": "I-42d", "share_of_atoms": 0.5, "formation_energy_eV_per_atom": -0.325, "structure_is_from": "the Materials Project"}, {"formula": "Ag2Te", "space_group": "P2_1/c", "share_of_atoms": 0.188, "formation_energy_eV_per_atom": -0.081, "structure_is_from": "the Materials Project"}, {"formula": "MgTe2", "space_group": "Pa-3", "share_of_atoms": 0.188, "formation_energy_eV_per_atom": -0.716, "structure_is_from": "the Materials Project"}, {"formula": "MgTe", "space_group": "P6_3mc", "share_of_atoms": 0.125, "formation_energy_eV_per_atom": -1.029, "structure_is_from": "the Materials Project"}], "energy_above_that_mixture_meV_per_atom": 77}, "structure": {"cell": {"a": 6.368, "c": 12.895}, "sites": [["Ag", "2a", 0, 0, 0], ["Ag", "2c", 0, 0.5, 0.25], ["Mg", "2b", 0, 0, 0.5], ["In", "2d", 0, 0.5, 0.75], ["Te", "8g", 0.2442, 0.251, 0.1242]], "relaxed_in": "r²SCAN+rVV10", "before_relaxation": {"source": "a calculated one from the Alexandria database", "space_group": "I-4", "cell": {"a": 6.495, "c": 12.925}, "sites": [["Ag", "2a", 0, 0, 0], ["Ag", "2c", 0, 0.5, 0.25], ["Mg", "2b", 0, 0, 0.5], ["In", "2d", 0, 0.5, 0.75], ["Te", "8g", 0.2442, 0.2512, 0.1238]]}}, "notes_on_the_results": {"notes": ["Through its 4 Te, each Ag shares corners with 4 Ag (Ag–Te–Ag 111°), 4 Mg and 4 In. Through its 4 Te, Mg shares corners with 8 Ag and 4 In. Through its 4 Te, In shares corners with 8 Ag and 4 Mg.", "No lower state came from starting with parallel or opposed spins."], "on_the_method": {"known_error": "On compounds with a large volume per atom in our tests, it missed measured formation enthalpies by 0.06 eV per atom and volumes by 1.7% on average. Its competing phases and elements may have used any of our builds. Put on one zero, their energies agreed within 0.13 meV per atom in nine of ten, but about one magnetic run in fifty ended in another state."}}, "run_times": {"relaxation_and_ground_state": ["The learned potential PET-MAD, first guess at the structure, which DFT may not use (8 atoms): 8 s on 4 vCPUs (Intel Xeon).", "r²SCAN+rVV10 single point, 6 runs (8 atoms): from 14 s (128 k-points, light settings) to 21 s (128 k-points, spin-polarised, light settings) on 4 vCPUs (AMD EPYC), summing to 1.8 min.", "r²SCAN+rVV10 single point, 4 runs: from 12 s (8 atoms, 432 k-points) to 21 s (16 atoms, 64 k-points, spin-polarised, light settings) on 16 vCPUs (AMD EPYC), summing to 68 s.", "r²SCAN+rVV10 relaxation (8 atoms, 128 k-points, 5 steps): 12 s on 16 vCPUs (AMD EPYC).", "r²SCAN+rVV10 single point with band energies (8 atoms, 200 k-points, bands at 143 k-points): 15 s on 16 vCPUs (AMD EPYC).", "r²SCAN+rVV10 single point with density of states (8 atoms, 75 k-points, 600-point k-mesh for the density of states): 10 s on 16 vCPUs (AMD EPYC).", "r²SCAN+rVV10+SOC single point with density of states (8 atoms, 75 k-points, 600-point k-mesh for the density of states): 31 s on 16 vCPUs (AMD EPYC).", "Together these used 44 vCPU-minutes."]}}